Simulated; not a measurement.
{"formula": "YVO4", "space_group": "I4_1/a", "property": "point defect", "of": {"defect": "interstitial Y"}, "method": {"name": "HSE06 supercell at one k-point, with the atoms held where r²SCAN left them after a search in PBEsol, and corrected for its size", "program": "VASP 6.6.1, with our DFT code for the band gap and the permittivities, and pydefect 0.10.1 for the correction", "known_error": "This sort of defect wasn't checked systematically, but donors' levels deeper than 0.1 eV were 0.3 eV from measured ones on average, and anion vacancies' 0.5 eV."}, "notes": ["Charges from +3 to −1 were calculated, in a supercell of 60 atoms whose images lie 9.7 Å apart. There, at one mean-value k-point, away from Γ, VASP relaxed 20 defect structures with PBEsol, and then, with r²SCAN, the best at each charge that the defect held. A relaxation stops, often at its first step in the second functional, once it is predicted to gain under 4 meV more in the first or 8 meV in the second, and that gain is counted. One that runs out of steps may have up to 50 meV left. The size correction (after Kumagai and Oba) uses a static permittivity of 12.0 to 17.4 by axis.", "VASP then ran HSE06 on six of the defect's structures and on the perfect cell, with the atoms held. Those are the states that were stable in r²SCAN or might become so, and the hybrid hasn't tested any other charge. The valence-band top is the perfect cell's highest level, moved by r²SCAN's step from its k-point to the true top, and the gap of 4.4 eV is HSE06's by our DFT code.", "Each charge's spin was chosen in PBEsol, at a k-point that splits degenerate levels, so a higher one may be the true one. Only its likeliest places were calculated, so a lower one may have been missed. Only the nearest neighbours are listed, so longer bonds may be left out.", "In such a compound of V, HSE06's gap may be too wide as well as too narrow, and the levels' depths err with it.", "The remaining notes are on the crystal's structure and ground state.", "A real form can lie above another if it is made at high pressure or temperature. DFT can also misrank two forms, as r²SCAN puts rutile above anatase, and hcp Co above bcc.", "In our tests on thirteen oxides of pentavalent V, the gap in r²SCAN was from 13% narrower than the measured one to 30% wider, and more often wider."], "caution": "Some of these results are doubtful; see the notes after them.", "values": {"host_band_gap_eV": 4.4, "stable_charges": null, "transition_levels": [{"charges": "+3/+2", "above_valence_band_eV": 1.15, "below_conduction_band_eV": 3.25}, {"charges": "+2/0", "above_valence_band_eV": null, "below_conduction_band_eV": null}, {"charges": "0/-1", "above_valence_band_eV": null, "below_conduction_band_eV": null}]}, "structure": {"origin_choice": 2, "cell": {"a": 5.028, "c": 11.203}, "sites": [["Y", "4a", 0, 0.25, 0.125], ["V", "4b", 0, 0.25, 0.625], ["O", "16f", 0.1446, 0.0034, 0.2946]], "relaxed_in": "r²SCAN", "starting_structure": "a calculated one from the Materials Project"}, "ground_state": {"method": "r²SCAN", "program": "our DFT code", "energy_above_hull_meV_per_atom": 24, "magnetic_order": "none"}, "notes_on_the_results": {"notes": ["The study in r²SCAN has these doubts. At a charge of −1, but for the move of the conduction-band bottom to HSE06's, electrons are bound hardly more deeply than in the perfect crystal, if at all, and may lie on the host. So that charge isn't counted. Whether a charge more negative than 0 is stable isn't known, since that turns on an energy that this method can't give. The hybrid ran only on its structures, so a level beside a charge of −1 isn't settled here either.", "At a charge of +1 it was run only without spin, between two states that have spin. So a lower state there may have been missed, and the level that skips it isn't settled.", "As the Fermi level rises through the gap, the defect's charge seems to go from +3 to +2, then 0, then −1. (+3/+2) lies 1.15 eV above the valence-band top and 3.25 eV below the conduction-band bottom. (+2/0) isn't settled, and came out 2.79 eV above the valence-band top and 1.61 eV below the conduction-band bottom. It takes more than one electron at once (negative U), and there the charge +1 lies 0.43 eV higher. (0/−1) isn't settled, and came out 3.49 eV above the valence-band top and 0.91 eV below the conduction-band bottom.", "Counting from the valence-band top, the study from r²SCAN's energies, in the same gap, has (+3/+2) at 1.33 eV; (+2/0) at 2.99 eV; (0/−1) at 4.03 eV. Not all of that study's levels are settled.", "At a charge of +3, it has 6 O at 2.11 to 2.24 Å. At a charge of +2, with one unpaired electron and 86% of the atoms' spin on one V, it has 5 O at 2.04 to 2.45 Å, and one V atom has moved 1.5 Å away from it. At a charge of 0, with one unpaired electron and 93% of the atoms' spin on two V, it has 6 O at 2.05 to 2.43 Å, and one V atom has moved 1.8 Å away from it. At a charge of −1, with two unpaired electrons and 91% of the atoms' spin on four V, it has 6 O at 2.09 to 2.26 Å, and one V atom has moved 0.9 Å away from it.", "At a charge of −1, HSE06 leaves a force of 2.0 eV/Å, net of any in the perfect cell, on an atom, so that state might gain up to some tenths of an eV by relaxing.", "The remaining notes are on the crystal's structure and ground state.", "The crystal lies 24 meV per atom above another structure of this formula, a measured one (COD 9009764) in space group I4_1/amd."]}, "run_times": {"this_property": ["Our DFT code, r²SCAN single point (12 atoms, 75 k-points): 4 s on 4 vCPUs (Intel Xeon 6975P-C).", "Our DFT code, HSE06 single point with band energies (12 atoms, 32 k-points, bands at 2 k-points): 19 s on 16 vCPUs (Intel Xeon).", "Our DFT code, r²SCAN single point with band energies (12 atoms, 128 k-points, bands at 4 k-points): 6 s on 4 vCPUs (AMD EPYC).", "Our DFT code, r²SCAN DFPT Γ-point phonons, permittivity and Born charges with their ground state (12 atoms, 75 k-points, further k-points of its own for the field's response): 27 s on 4 vCPUs (Intel Xeon 6975P-C).", "pydefect, finite-size charge corrections, 31 runs: 2 to 4 s each on 4 vCPUs (AMD EPYC), summing to 76 s.", "Its runs, timed or not, include those on the perfect crystal, and the semilocal search for the defect's structures."]}}